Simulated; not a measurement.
{"formula": "NaVSi2O6", "space_group": "C2/c", "property": "surface energy and band edges", "of": {"face": "(1 1 0)", "termination": "O, with VO at 0.41 Å beneath it as cut"}, "method": {"name": "r²SCAN+U (U = 1 eV on V) on a slab, with HSE06 for the band edges that are marked so", "program": "dft", "known_error": "Magnets with a gap are untested, and on ten faces of other crystals ionisation energies were on average 0.8 eV too low in r²SCAN and 0.4 eV off in HSE06, and up to 1.7 and 1.1 too low. No slab in those tests had a U."}, "notes": ["The slab was started in the crystal's magnetic order, and no other was tried at the face.", "The band edges are the crystal's own, and leave out the face's states in the gap.", "The moments are sizes, for each element's outermost atoms, however deep those lie. Each is within a sphere whose radius is about 0.4 of its atom's shortest bond, so a change in that bond at the face changes the value by that alone.", "The cut breaks 11.9 V–O (2.06 to 2.09 Å) and 5.9 Na–O (2.36 Å) bonds per nm², for the two new faces together.", "The slab is bare and stoichiometric. A learned potential (PET-OMat) chose its cut and starting positions, from which r²SCAN+U relaxed it, with its middle held. A reconstruction may have been missed.", "The remaining notes are on the crystal's structure and ground state.", "In our tests on oxides, the gap in r²SCAN with a U missed measured ones by 0.5 eV on average, and was about as often too wide as too narrow.", "r²SCAN+U can choose the wrong magnetic order, or give one to a crystal that really has none."], "caution": "Some of these results are doubtful; see the notes after them.", "values": {"surface_energy_J_per_m2": 1.01, "ionisation_energy_eV": 5.71, "electron_affinity_eV": 3.94, "ionisation_energy_hse06_eV": 6.58, "electron_affinity_hse06_eV": 3.22, "gap_at_face_eV": 1.31, "filled_surface_states_above_valence_top_eV": 0.45, "tensile_surface_stress_averaged_over_directions_N_per_m": 1.2, "outer_atoms_move_out_from_slab_middle_A": {"O": 0.09}, "moment_within_spheres_of_topmost_atoms_μB": {"V": 1.45}, "their_moment_within_spheres_in_the_crystal_μB": {"V": 1.52}}, "structure": {"cell": {"a": 9.657, "b": 8.72, "c": 5.303, "beta": 106.69}, "sites": [["Na", "4e", 0, 0.199, 0.25], ["V", "4e", 0, 0.5935, 0.25], ["Si", "8f", 0.2078, 0.091, 0.7581], ["O", "8f", 0.1165, 0.4189, 0.1479], ["O", "8f", 0.1372, 0.2573, 0.6904], ["O", "8f", 0.1475, 0.01, 0.9852]], "relaxed_in": "r²SCAN+U (U = 1 eV on V)", "starting_structure": "a measured one from the Crystallography Open Database", "slab": {"atoms": 60, "thickness_A": 19.0, "surface_cell": {"a": 5.3, "b": 6.51, "gamma": 77.7}}}, "ground_state": {"method": "r²SCAN+U", "program": "dft", "energy_above_hull_meV_per_atom": 0, "magnetic_order": "antiferromagnetic"}, "notes_on_the_results": {"notes": ["In HSE06 the crystal and the slab may have their open shells in different states, so its band edges are less sure.", "In the slab's middle, the orbitals that have a U started from the crystal's own filling. Near its faces they went on from a thinner slab's, which had started from that too. The free atoms were slightly shaken. Some or all of the outer V ions ended in another filling than the crystal's. The outer ions' other fillings weren't searched, and one may lie lower."]}, "run_times": {"this_property": ["The learned potential PET-OMat, first guess at the structure, which DFT may not use (20 atoms): 9 s on 4 vCPUs (Intel Xeon).", "The learned potential PET-OMat, screening and relaxations of candidate slabs, 4 runs: from 1.9 min (at most 96 atoms, 1 face) to 13 min (at most 200 atoms, 4 faces) on 16 vCPUs, summing to 24 min.", "r²SCAN+U relaxation in a fixed cell, 9 runs (spin-polarised): from 17 s (20 atoms, 72 k-points, 5 steps) to 4.4 min (100 atoms, 8 k-points, cell with vacuum, 7 steps) on 16 vCPUs, summing to 20 min.", "r²SCAN+U single point, 15 runs (spin-polarised): from 14 s (20 atoms, 4×4×4 k-mesh) to 32 min (100 atoms, 77 k-points, cell with vacuum) on 16 vCPUs, summing to 53 min.", "r²SCAN+U single point with band energies, 3 runs (spin-polarised, cell with vacuum): from 2.3 min (100 atoms, 12 k-points, bands at 29 k-points) to 5.6 min (100 atoms, 12 k-points, bands at 20 k-points) on 16 vCPUs, summing to 12 min.", "r²SCAN+U single point with band energies (20 atoms, 36 k-points, bands at 1 k-point, spin-polarised): 37 s on 4 vCPUs (Intel Xeon).", "HSE06 single point with band energies (20 atoms, 36 k-points, bands at 3 k-points, spin-polarised): 97 s on 16 vCPUs (Intel Xeon).", "HSE06 single point, 3 runs (spin-polarised, cell with vacuum): from 34 min (60 atoms, 6 k-points) to 1.8 h (60 atoms, 4 k-points) on 16 vCPUs, summing to 3.3 h.", "Together these used 82 vCPU-hours.", "These runs were for 4 cuts of its faces together."]}}